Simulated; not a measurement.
{"subject": "Diffusion of Zr along the Σ13 (320)[001] symmetric tilt boundary of Cu (fcc)", "series": ["Solutes and the host's own atoms diffusing along the Σ13 (320)[001] symmetric tilt boundary of Cu (fcc), in which the moving element changes", "Diffusion of Zr along grain boundaries of Cu (fcc), in which the boundary changes", "Diffusion of Zr along the Σ13 (320)[001] symmetric tilt boundary of metals, in which the host changes"], "method": "Plane-wave PAW r²SCAN, at a cutoff of 450 eV, with no spin–orbit coupling, zero-point energy, tunnelling or entropy. The periodic cell has 150 sites and one defect, 8.4 Å from its images. Its size is fixed, as are the atoms at its second boundary, 12.6 Å away. The perfect crystal's cell has 108 sites, and meshes that are about as dense. A learned potential proposed the defect's forms and the hops between them, some of several atoms at once, within about 4.5 Å of the boundary. An optimiser of ours then relaxed on r²SCAN's forces the forms that might be lowest, and the forms and saddles of the lowest routes, aiming at 0.03 eV/Å, on 6 k-points and with a Gaussian smearing of 0.25 eV. Those runs had no spin. It passed by those of the host's hops that the potential, corrected by the case's DFT results, put about 0.3 eV or more under their route's top. Hops in which atoms pass from site to site in a ring round the cell were left out. Each relaxed hop was traced from end to end, in steps that move no atom by more than about 1 Å, so a short one may have no points but its ends and its top. No frequencies were calculated. Each energy is a single point on 35 k-points, with a search for lower electronic states, extrapolated from a smearing of 0.15 eV. There the program solves a few k-points and interpolates to the rest, and the search's trials take a coarser mesh. The other methods are such single points on r²SCAN's deciding structures, on 35 k-points, scaled to their own volume of Cu: PBEsol (360 eV, lengths × 0.9964) and RPBE (360 eV, lengths × 1.0269). Lengths, charges and moments are r²SCAN's. A route is a chain of hops that carries Zr on without end, at least partly along the named direction, and its migration barrier is its highest point over that defect's lowest form. A guest and its vacancy or extra atom travel together, within about half the cell's width, so routes on which they part are left out. Each activation energy counts from the lowest state in its own cell, so where the boundary binds the mover it can have a higher one than the crystal and still carry more. An activation energy adds the cost of forming that defect from the lowest state of Zr in the same cell, with the host's atoms taken from or given to the perfect crystal.", "known_errors": "In random cases without a gap, a second search, twice as hard and on another potential, changed the easiest direction's value by 0.03 eV on average (2% of the mean value), and by over 0.1 eV in 4 of 32, and the other direction's by 0.02 eV on average (1% of the mean value), and by over 0.1 eV in 3 of 32. In tests, mostly of metals' grain boundaries, a new search in a cell of about twice the area changed the easiest direction's value by 0.15 eV on average (8% of the mean value), and by over 0.1 eV in 7 of 12, and the other direction's by 0.13 eV on average (6% of the mean value), and by over 0.1 eV in 3 of 11. One ordered boundary or interface at 0 K isn't a real one, which is more disordered and has many routes.", "lab_check": "This sort missed its lab check, of activation energies in metals. Differences between guests in one metal were off by 0.41 eV, or 148% of their measured size. Differences between metals' self-diffusion were off by 0.50 eV, or 54% of their measured size. Most guests' measurements are of the triple product, which includes segregation, and were compared with the route's top over the guest in the perfect crystal. The median of three of our higher-energy boundaries stood for a polycrystal. Each was taken in its easiest direction, though a real polycrystal needs the harder ones too.", "clean_boundary": {"method": "r²SCAN", "crystal": "fcc", "sigma": 13, "disorientation_deg": 22.62, "energy_J_m2": 0.842, "excess_volume_A": 0.23, "work_of_separation_J_m2": 3.01, "roomiest_hole_radius_A": 1.97, "roomiest_hole_radius_in_the_bulk_A": 1.79, "repeat_in_coincidence_cells": 1, "found_by": "A search of 3,648 trials on interatomic potentials, ranked by the learned PET-MAD, varied the grains' slide, the boundary's number of atoms and its repeat, at the crystal's composition. r²SCAN relaxed the lowest candidates, and this is the lowest of those that ended soundly, or the simplest that ties with it. Another form lies within 3% of its energy."}, "doubts": ["Some of these results are doubtful; see the notes after them."], "in_the_perfect_crystal": [{"defect": "Zr on a site", "searched": {"PET-MAD": {"starts": 5, "forms": 1}, "r²SCAN": {"forms": 1}}, "forms": [{"form": "A", "Zr": {"neighbours_A": {"Cu": [2.63, 2.63, 2.63, 2.63, 2.63, 2.63, 2.63, 2.63, 2.63, 2.63, 2.64, 2.64]}, "next_atom_beyond_those_A": 3.56, "Voronoi_volume_A3": 12.9, "from_the_nearest_Cu_site_A": 0.0, "Bader_charge_e": 1.51}, "over_the_lowest_form_eV": {"r²SCAN": 0.0}}], "lowest_form_over_the_lowest_state_of_Zr_here_eV": {"r²SCAN": 0.0, "PBEsol": 0.0, "RPBE": 0.0}}, {"defect": "Zr in place of Cu, with one Cu vacancy", "searched": {"PET-MAD": {"starts": 20, "forms": 6, "paths": 9}, "r²SCAN": {"forms": 2, "paths": 2}}, "forms": [{"form": "A", "Zr": {"neighbours_A": {"Cu": [2.57, 2.57, 2.57, 2.57, 2.64, 2.64, 2.74, 2.74, 2.74, 2.74, 2.83]}, "next_atom_beyond_those_A": 3.25, "Voronoi_volume_A3": 14.6, "from_the_nearest_Cu_site_A": 0.35, "Bader_charge_e": 1.55}, "emptiest_Cu_site_before_it_was_emptied": {"neighbours_A": {"Cu": [2.53, 2.53, 2.53, 2.53, 2.53, 2.53, 2.53, 2.53, 2.53, 2.53, 2.53, 2.53]}, "next_atom_beyond_those_A": 3.58, "Voronoi_volume_A3": 11.4}, "nearest_atom_to_that_site_now_A": 2.18, "Zr_to_that_A": 2.18, "over_the_lowest_form_eV": {"r²SCAN": 0.0}}, {"form": "B", "Zr": {"neighbours_A": {"Cu": [2.62, 2.63, 2.63, 2.63, 2.63, 2.63, 2.63, 2.64, 2.64, 2.64, 2.65, 2.65]}, "next_atom_beyond_those_A": 3.54, "Voronoi_volume_A3": 12.9, "from_the_nearest_Cu_site_A": 0.03, "Bader_charge_e": 1.51}, "emptiest_Cu_site_before_it_was_emptied": {"neighbours_A": {"Cu": [2.53, 2.53, 2.53, 2.53, 2.53, 2.53, 2.53, 2.53, 2.53, 2.53, 2.53, 2.53]}, "next_atom_beyond_those_A": 3.58, "Voronoi_volume_A3": 11.4}, "nearest_atom_to_that_site_now_A": 2.42, "Zr_to_that_A": 4.36, "over_the_lowest_form_eV": {"r²SCAN": 0.24}}], "lowest_form_over_the_lowest_state_of_Zr_here_eV": {"r²SCAN": 0.86, "PBEsol": 0.96, "RPBE": 0.81}, "main_hops": [{"hop": 1, "between_forms": ["A", "A"], "atoms_that_move_A": [["Zr", 1.84]], "Zr_at_the_top": {"neighbours_A": {"Cu": [2.49, 2.49, 2.5, 2.5, 2.8, 2.81, 2.81, 2.81]}, "next_atom_beyond_those_A": 3.27, "Voronoi_volume_A3": 15.7, "Bader_charge_e": 1.59}, "top_over_its_two_ends_eV": {"r²SCAN": [0.28, 0.28]}, "top_over_the_lowest_form_eV": {"r²SCAN": 0.28}}, {"hop": 2, "between_forms": ["A", "B"], "atoms_that_move_A": [["Cu", 2.4]], "Cu_at_the_top": {"neighbours_A": {"Cu": [2.33, 2.34, 2.35, 2.35]}, "next_atom_beyond_those_A": 2.7, "Voronoi_volume_A3": 14.4, "Bader_charge_e": -0.0}, "top_over_its_two_ends_eV": {"r²SCAN": [0.7, 0.45]}, "top_over_the_lowest_form_eV": {"r²SCAN": 0.7}}], "lowest_route_in_any_direction": {"hops_in_a_repeat": 7, "repeat_A": 2.53, "highest_hop": 2, "migration_barrier_eV": {"r²SCAN": 0.7, "PBEsol": 0.71, "RPBE": 0.58}}}, {"defect": "Zr as an interstitial, or on a site beside an interstitial Cu atom", "not_calculated": "The learned potential put this defect's forms, and any routes that it found, over 1 eV above another's."}], "at_the_boundary": [{"defect": "Zr on a site", "searched": {"PET-MAD": {"starts": 26, "forms": 10}, "r²SCAN": {"forms": 2}}, "forms": [{"form": "A", "Zr": {"height_A": 0.0, "neighbours_A": {"Cu": [2.73, 2.73, 2.74, 2.74, 2.74, 2.74, 2.76, 2.76, 2.77, 2.77, 2.8, 2.86, 2.86]}, "next_atom_beyond_those_A": 3.49, "Voronoi_volume_A3": 14.9, "from_the_nearest_Cu_site_A": 0.06, "Bader_charge_e": 1.61}, "over_the_lowest_form_eV": {"r²SCAN": 0.0}}], "lowest_form_over_the_lowest_state_of_Zr_here_eV": {"r²SCAN": 0.0, "PBEsol": 0.0, "RPBE": 0.0}}, {"defect": "Zr in place of Cu, with one Cu vacancy", "searched": {"PET-MAD": {"starts": 207, "forms": 125, "paths": 163}, "r²SCAN": {"forms": 15, "paths": 10, "further_tops_looked_at": 2}}, "forms": [{"form": "A", "Zr": {"height_A": 1.26, "neighbours_A": {"Cu": [2.66, 2.74, 2.77, 2.78, 2.81, 2.82, 2.82, 2.84, 2.85, 2.87, 2.89, 2.91, 2.91, 3.03, 3.04, 3.21]}, "next_atom_beyond_those_A": 3.95, "Voronoi_volume_A3": 15.2, "from_the_nearest_Cu_site_A": 0.58, "Bader_charge_e": 1.66}, "emptiest_Cu_site_before_it_was_emptied": {"height_A": 1.13, "neighbours_A": {"Cu": [2.27, 2.36, 2.41, 2.41, 2.45, 2.45, 2.51, 2.51, 2.53, 2.68]}, "next_atom_beyond_those_A": 3.32, "Voronoi_volume_A3": 11.3}, "nearest_atom_to_that_site_now_A": 1.54, "Zr_to_that_A": 2.13, "host_atoms_well_off_their_sites": 2, "over_the_lowest_form_eV": {"r²SCAN": 0.0}}, {"form": "B", "Zr": {"height_A": 0.01, "neighbours_A": {"Cu": [2.71, 2.71, 2.73, 2.73, 2.74, 2.75, 2.75, 2.76, 2.77, 2.79, 2.81, 2.83, 2.85]}, "next_atom_beyond_those_A": 3.45, "Voronoi_volume_A3": 14.8, "from_the_nearest_Cu_site_A": 0.02, "Bader_charge_e": 1.6}, "emptiest_Cu_site_before_it_was_emptied": {"height_A": 1.13, "neighbours_A": {"Cu": [2.27, 2.36, 2.41, 2.41, 2.45, 2.45, 2.51, 2.51, 2.53, 2.68]}, "next_atom_beyond_those_A": 3.32, "Voronoi_volume_A3": 11.3}, "nearest_atom_to_that_site_now_A": 1.77, "Zr_to_that_A": 4.48, "over_the_lowest_form_eV": {"r²SCAN": 0.28}}, {"form": "C", "Zr": {"height_A": 1.26, "neighbours_A": {"Cu": [2.54, 2.54, 2.63, 2.7, 2.7, 2.73, 2.74, 2.82, 2.88, 2.99, 3.01, 3.01, 3.01, 3.07, 3.08]}, "next_atom_beyond_those_A": 3.73, "Voronoi_volume_A3": 14.5, "from_the_nearest_Cu_site_A": 0.51, "Bader_charge_e": 1.59}, "emptiest_Cu_site_before_it_was_emptied": {"height_A": 1.13, "neighbours_A": {"Cu": [2.27, 2.36, 2.41, 2.41, 2.45, 2.45, 2.51, 2.51, 2.53, 2.68]}, "next_atom_beyond_those_A": 3.32, "Voronoi_volume_A3": 11.3}, "nearest_atom_to_that_site_now_A": 1.85, "Zr_to_that_A": 5.12, "over_the_lowest_form_eV": {"r²SCAN": 0.69}}, {"form": "D", "Zr": {"height_A": 0.84, "neighbours_A": {"Cu": [2.51, 2.6, 2.71, 2.71, 2.75, 2.77, 2.84, 3.03, 3.06, 3.08, 3.08, 3.1, 3.12]}, "next_atom_beyond_those_A": 3.36, "Voronoi_volume_A3": 17.0, "from_the_nearest_Cu_site_A": 1.02, "Bader_charge_e": 1.64}, "emptiest_Cu_site_before_it_was_emptied": {"height_A": 0.0, "neighbours_A": {"Cu": [2.65, 2.65, 2.65, 2.65, 2.66, 2.66, 2.66, 2.66, 2.67, 2.68, 2.68, 2.76, 2.76]}, "next_atom_beyond_those_A": 3.58, "Voronoi_volume_A3": 13.4}, "nearest_atom_to_that_site_now_A": 1.77, "Zr_to_that_A": 1.77, "over_the_lowest_form_eV": {"r²SCAN": 1.34}}, {"form": "E", "Zr": {"height_A": 0.11, "neighbours_A": {"Cu": [2.53, 2.57, 2.6, 2.6, 2.61, 2.63, 2.7, 2.74, 2.77, 2.81, 2.9, 3.13]}, "next_atom_beyond_those_A": 3.3, "Voronoi_volume_A3": 14.1, "from_the_nearest_Cu_site_A": 0.38, "Bader_charge_e": 1.53}, "emptiest_Cu_site_before_it_was_emptied": {"height_A": 1.13, "neighbours_A": {"Cu": [2.27, 2.36, 2.41, 2.41, 2.45, 2.45, 2.51, 2.51, 2.53, 2.68]}, "next_atom_beyond_those_A": 3.32, "Voronoi_volume_A3": 11.3}, "nearest_atom_to_that_site_now_A": 1.95, "Zr_to_that_A": 2.14, "over_the_lowest_form_eV": {"r²SCAN": 1.41}}, {"form": "F", "Zr": {"height_A": 0.73, "neighbours_A": {"Cu": [2.42, 2.54, 2.59, 2.63, 2.7, 2.71, 2.72, 2.76, 2.81, 2.84, 2.86]}, "next_atom_beyond_those_A": 3.11, "Voronoi_volume_A3": 14.1, "from_the_nearest_Cu_site_A": 0.62, "Bader_charge_e": 1.53}, "emptiest_Cu_site_before_it_was_emptied": {"height_A": 0.0, "neighbours_A": {"Cu": [2.47, 2.47, 2.49, 2.49, 2.49, 2.49, 2.51, 2.51, 2.51, 2.51, 2.67]}, "next_atom_beyond_those_A": 3.33, "Voronoi_volume_A3": 11.8}, "nearest_atom_to_that_site_now_A": 1.59, "Zr_to_that_A": 2.32, "host_atoms_well_off_their_sites": 3, "over_the_lowest_form_eV": {"r²SCAN": 2.1}}], "main_hops": [{"hop": 1, "between_forms": ["B", "D"], "atoms_that_move_A": [["Cu", 1.95], ["Zr", 1.78]], "Zr_at_the_top": {"height_A": 0.6, "neighbours_A": {"Cu": [2.54, 2.57, 2.68, 2.72, 2.75, 2.76, 2.86, 2.88, 2.92]}, "next_atom_beyond_those_A": 3.21, "Voronoi_volume_A3": 17.1, "Bader_charge_e": 1.62}, "top_over_its_two_ends_eV": {"r²SCAN": [1.08, 0.02]}, "top_over_the_lowest_form_eV": {"r²SCAN": 1.36}}, {"hop": 2, "between_forms": ["C", "D"], "atoms_that_move_A": [["Cu", 2.63], ["Cu", 1.77]], "Cu_at_the_top": {"height_A": 1.01, "neighbours_A": {"Cu": [2.41, 2.42, 2.43, 2.53, 2.58, 2.76, 2.8, 2.92, 2.99], "Zr": [2.86]}, "next_atom_beyond_those_A": 3.22, "Voronoi_volume_A3": 14.7, "Bader_charge_e": -0.04}, "top_over_its_two_ends_eV": {"r²SCAN": [0.74, 0.1]}, "top_over_the_lowest_form_eV": {"r²SCAN": 1.44}}, {"hop": 3, "between_forms": ["F", "one that isn't listed"], "atoms_that_move_A": [["Cu", 1.65]], "Cu_at_the_top": {"height_A": 0.72, "neighbours_A": {"Cu": [2.28, 2.34, 2.39, 2.45, 2.51, 2.6, 2.76, 2.77, 2.78]}, "next_atom_beyond_those_A": 2.96, "Voronoi_volume_A3": 13.2, "Bader_charge_e": -0.06}, "top_over_the_lowest_form_eV": {"r²SCAN": 2.11}}, {"hop": 4, "between_forms": ["F", "E"], "atoms_that_move_A": [["Zr", 1.95], ["Cu", 1.45], ["Cu", 1.07], ["Cu", 0.91], ["Cu", 0.9], ["Cu", 0.88], ["Cu", 0.87]], "Zr_at_the_top": {"height_A": 0.7, "neighbours_A": {"Cu": [2.41, 2.53, 2.59, 2.68, 2.74, 2.74, 2.75, 2.8, 2.87, 2.89, 2.92]}, "next_atom_beyond_those_A": 3.1, "Voronoi_volume_A3": 14.8, "Bader_charge_e": 1.56}, "top_over_its_two_ends_eV": {"r²SCAN": [0.03, 0.72]}, "top_over_the_lowest_form_eV": {"r²SCAN": 2.13}}, {"hop": 5, "between_forms": ["one that isn't listed", "one that isn't listed"], "atoms_that_move_A": [["Cu", 2.39]], "Cu_at_the_top": {"height_A": 2.81, "neighbours_A": {"Cu": [2.32, 2.37, 2.41, 2.47, 2.53, 2.59, 2.66, 2.84], "Zr": [2.64]}, "next_atom_beyond_those_A": 3.05, "Voronoi_volume_A3": 13.4, "Bader_charge_e": -0.1}, "top_over_the_lowest_form_eV": {"r²SCAN": 2.14}}], "lowest_route_along_[001]": {"hops_in_a_repeat": 10, "repeat_A": {"[001]": 3.58, "[2-30]": 0.0}, "highest_hop": 2, "migration_barrier_eV": {"r²SCAN": 1.44, "PBEsol": 1.53, "RPBE": 1.3}}, "lowest_route_along_[2-30]": {"highest_hop": 5, "migration_barrier_eV": {"r²SCAN": 2.14, "PBEsol": 2.23, "RPBE": 1.85}}}, {"defect": "Zr as an interstitial, or on a site beside an interstitial Cu atom", "searched": {"PET-MAD": {"starts": 148, "forms": 69, "paths": 496}, "r²SCAN": {"forms": 17, "paths": 12, "further_tops_looked_at": 3}}, "forms": [{"form": "A", "Zr": {"height_A": 0.0, "neighbours_A": {"Cu": [2.76, 2.76, 2.76, 2.76, 2.76, 2.76, 2.76, 2.76, 2.76, 2.77, 2.85, 2.91, 2.91, 3.2, 3.2]}, "next_atom_beyond_those_A": 3.94, "Voronoi_volume_A3": 15.1, "from_the_nearest_Cu_site_A": 0.13, "Bader_charge_e": 1.63}, "Cu_atom_farthest_off_a_site": {"height_A": 0.0, "neighbours_A": {"Cu": [2.25, 2.25, 2.42, 2.42, 2.51, 2.51, 2.51, 2.51, 2.62, 2.69, 2.69]}, "next_atom_beyond_those_A": 3.47, "Voronoi_volume_A3": 11.0, "from_the_nearest_Cu_site_A": 1.75}, "Zr_to_that_A": 5.45, "host_atoms_well_off_their_sites": 1, "over_the_lowest_form_eV": {"r²SCAN": 0.0}}, {"form": "B", "Zr": {"height_A": 1.25, "neighbours_A": {"Cu": [2.56, 2.6, 2.68, 2.71, 2.73, 2.77, 2.83, 2.87, 2.88, 2.93, 2.94, 3.08, 3.08, 3.1, 3.12, 3.14]}, "next_atom_beyond_those_A": 3.82, "Voronoi_volume_A3": 15.0, "from_the_nearest_Cu_site_A": 0.58, "Bader_charge_e": 1.63}, "Cu_atom_farthest_off_a_site": {"height_A": 0.1, "neighbours_A": {"Cu": [2.25, 2.26, 2.41, 2.41, 2.42, 2.45, 2.45, 2.46, 2.47, 2.51]}, "next_atom_beyond_those_A": 3.14, "Voronoi_volume_A3": 10.6, "from_the_nearest_Cu_site_A": 1.67}, "Zr_to_that_A": 3.84, "host_atoms_well_off_their_sites": 2, "over_the_lowest_form_eV": {"r²SCAN": 0.53}}, {"form": "C", "Zr": {"height_A": 0.0, "neighbours_A": {"Cu": [2.6, 2.61, 2.64, 2.64, 2.65, 2.65, 2.7, 2.7, 2.71, 2.71, 2.75]}, "next_atom_beyond_those_A": 3.36, "Voronoi_volume_A3": 14.1, "from_the_nearest_Cu_site_A": 0.15, "Bader_charge_e": 1.56}, "Cu_atom_farthest_off_a_site": {"height_A": 0.0, "neighbours_A": {"Cu": [2.27, 2.27, 2.43, 2.43, 2.51, 2.51, 2.56, 2.56, 2.61, 2.61, 2.7]}, "next_atom_beyond_those_A": 3.55, "Voronoi_volume_A3": 11.2, "from_the_nearest_Cu_site_A": 1.74}, "Zr_to_that_A": 3.9, "host_atoms_well_off_their_sites": 1, "over_the_lowest_form_eV": {"r²SCAN": 1.24}}, {"form": "D", "Zr": {"height_A": 0.01, "neighbours_A": {"Cu": [2.63, 2.71, 2.72, 2.77, 2.77, 2.77, 2.81, 2.83, 2.83, 2.84, 2.89, 2.89, 2.92, 2.95, 3.03, 3.3]}, "next_atom_beyond_those_A": 3.93, "Voronoi_volume_A3": 14.9, "from_the_nearest_Cu_site_A": 0.14, "Bader_charge_e": 1.65}, "Cu_atom_farthest_off_a_site": {"height_A": 0.0, "neighbours_A": {"Cu": [2.29, 2.31, 2.31, 2.32, 2.32, 2.36, 2.36, 2.46, 2.83, 2.86], "Zr": [2.63]}, "next_atom_beyond_those_A": 3.72, "Voronoi_volume_A3": 10.3, "from_the_nearest_Cu_site_A": 1.76}, "Zr_to_that_A": 2.63, "host_atoms_well_off_their_sites": 2, "over_the_lowest_form_eV": {"r²SCAN": 1.25}}, {"form": "E", "Zr": {"height_A": 1.06, "neighbours_A": {"Cu": [2.46, 2.53, 2.58, 2.6, 2.67, 2.69, 2.7, 2.7, 2.75, 2.76, 2.78]}, "next_atom_beyond_those_A": 3.13, "Voronoi_volume_A3": 13.7, "from_the_nearest_Cu_site_A": 0.33, "Bader_charge_e": 1.53}, "Cu_atom_farthest_off_a_site": {"height_A": 0.04, "neighbours_A": {"Cu": [2.25, 2.3, 2.4, 2.43, 2.5, 2.52, 2.62, 2.64, 2.65, 2.69], "Zr": [2.69]}, "next_atom_beyond_those_A": 3.53, "Voronoi_volume_A3": 11.4, "from_the_nearest_Cu_site_A": 1.7}, "Zr_to_that_A": 2.69, "host_atoms_well_off_their_sites": 1, "over_the_lowest_form_eV": {"r²SCAN": 1.63}}], "main_hops": [{"hop": 1, "between_forms": ["B", "D"], "atoms_that_move_A": [["Cu", 2.86], ["Cu", 2.55], ["Zr", 2.32], ["Cu", 0.82]], "Zr_at_the_top": {"height_A": 0.87, "neighbours_A": {"Cu": [2.52, 2.61, 2.66, 2.74, 2.74, 2.8, 2.83, 2.88, 3.02, 3.09, 3.12, 3.17]}, "next_atom_beyond_those_A": 3.28, "Voronoi_volume_A3": 16.4, "Bader_charge_e": 1.63}, "top": "A saddle that converged only to 0.21 eV/Å.", "top_over_its_two_ends_eV": {"r²SCAN": [1.09, 0.37]}, "top_over_the_lowest_form_eV": {"r²SCAN": 1.62}}, {"hop": 2, "between_forms": ["C", "E"], "atoms_that_move_A": [["Cu", 2.62], ["Cu", 2.57], ["Zr", 2.51], ["Cu", 1.48]], "Zr_at_the_top": {"height_A": 0.45, "neighbours_A": {"Cu": [2.43, 2.53, 2.63, 2.7, 2.76, 2.83, 2.84, 2.92, 3.01, 3.02, 3.02, 3.05]}, "next_atom_beyond_those_A": 3.16, "Voronoi_volume_A3": 15.5, "Bader_charge_e": 1.6}, "top_over_its_two_ends_eV": {"r²SCAN": [1.0, 0.61]}, "top_over_the_lowest_form_eV": {"r²SCAN": 2.24}}], "lowest_route_along_[001]": {"hops_in_a_repeat": 16, "repeat_A": {"[001]": 3.57, "[2-30]": 0.0}, "highest_hop": 1, "migration_barrier_eV": {"r²SCAN": 1.62, "PBEsol": 1.69, "RPBE": 1.46}}, "lowest_route_along_[2-30]": {"hops_in_a_repeat": 9, "repeat_A": {"[001]": 1.79, "[2-30]": 6.45}, "highest_hop": 2, "migration_barrier_eV": {"r²SCAN": 2.24, "PBEsol": 2.29, "RPBE": 1.96}}}], "result": {"in the perfect crystal": {"carried_in_r²SCAN_by": "Zr in place of Cu, with one Cu vacancy", "activation_energy_eV": {"r²SCAN": 1.56, "PBEsol": 1.67, "RPBE": 1.38}}, "along [001]": {"carried_in_r²SCAN_by": "Zr in place of Cu, with one Cu vacancy", "activation_energy_eV": {"r²SCAN": 1.48, "PBEsol": 1.57, "RPBE": 1.32}}, "along [2-30]": {"carried_in_r²SCAN_by": "Zr in place of Cu, with one Cu vacancy", "activation_energy_eV": {"r²SCAN": 2.17, "PBEsol": 2.27, "RPBE": 1.88}}, "segregation_energy_eV_negative_if_bound": {"r²SCAN": -1.29, "PBEsol": -1.28, "RPBE": -1.04}, "easiest_top_over_the_lowest_state_in_the_perfect_crystal_eV": {"r²SCAN": 0.19, "PBEsol": 0.29, "RPBE": 0.28}, "easiest_direction_less_the_perfect_crystal_eV": {"r²SCAN": -0.08, "PBEsol": -0.1, "RPBE": -0.06}, "agreement": "The methods agree on the sign. In r²SCAN, PBEsol and RPBE the activation energy is lower along the boundary. They span 0.04 eV, or 40% of the largest.", "with_the_segregation_energy_counted": {"about": "That difference plus the segregation energy is the change in the activation energy of the flux of Zr, while it's dilute and in equilibrium with the perfect crystal. A strongly bound one soon fills its sites, and then gains less.", "easiest_direction_less_the_perfect_crystal_eV": {"r²SCAN": -1.37, "PBEsol": -1.38, "RPBE": -1.1}, "agreement": "The methods agree on the sign. In r²SCAN, PBEsol and RPBE that flux has a lower activation energy along the boundary. They span 0.28 eV, or 20% of the largest."}, "log10_rates": {"about": "The common logarithm of (kT/h) exp(−E/kT), per second, with that activation energy as E. The prefactor is assumed, and entropies and correlation are left out, so it may be off by a few powers of ten.", "at_100_C": {"easiest direction": {"r²SCAN": -7.1, "PBEsol": -8.3, "RPBE": -4.9, "spread": 3.4}, "perfect crystal": {"r²SCAN": -8.2, "PBEsol": -9.7, "RPBE": -5.7, "spread": 4.0}}, "at_400_C": {"easiest direction": {"r²SCAN": 2.1, "PBEsol": 1.4, "RPBE": 3.3, "spread": 1.9}, "perfect crystal": {"r²SCAN": 1.5, "PBEsol": 0.6, "RPBE": 2.8, "spread": 2.2}}}}, "structures": {"of": "Zr in place of Cu, with one Cu vacancy, at the boundary, relaxed in r²SCAN", "cell_A": [[5.3635, 6.4461, 0.0], [-5.3635, 6.4461, 0.0], [0.0, 0.0, 25.2424]], "boundary_at_z_A": 12.62, "symbols": "Cu Cu Cu Cu Cu Cu Cu Cu Cu Cu Cu Cu Cu Cu Cu Cu Cu Cu Cu Cu Cu Cu Cu Cu Cu Cu Cu Cu Cu Cu Cu Cu Cu Cu Cu Cu Cu Cu Cu Cu Cu Cu Cu Cu Cu Cu Cu Cu Cu Cu Cu Cu Cu Cu Cu Cu Cu Cu Cu Cu Cu Cu Cu Cu Cu Cu Cu Cu Cu Cu Cu Cu Cu Cu Cu Cu Cu Cu Cu Cu Cu Cu Cu Cu Cu Cu Cu Cu Cu Cu Cu Cu Cu Cu Cu Cu Cu Cu Cu Cu Cu Cu Cu Cu Cu Cu Cu Cu Cu Cu Cu Cu Cu Cu Cu Cu Cu Cu Cu Cu Cu Cu Cu Cu Cu Cu Cu Cu Cu Cu Cu Cu Cu Cu Cu Cu Cu Cu Cu Cu Cu Cu Cu Cu Cu Cu Cu Cu Zr", "lowest_form_A": [[-0.0, 8.95, 0.0], [1.79, 12.72, 0.0], [-0.0, 11.37, 1.13], [1.79, 7.45, 1.27], [1.79, 9.88, 1.74], [1.79, 9.88, 23.51], [1.79, 7.45, 23.97], [-0.0, 11.37, 24.11], [1.79, 2.5, 0.0], [3.58, 6.27, 0.0], [1.79, 4.93, 1.13], [3.58, 1.01, 1.27], [3.58, 3.43, 1.74], [3.58, 3.43, 23.51], [3.58, 1.01, 23.97], [1.79, 4.93, 24.11], [3.58, 8.95, 0.0], [5.36, 12.72, 0.0], [3.58, 11.37, 1.13], [5.36, 7.45, 1.27], [5.36, 9.88, 1.74], [5.36, 9.88, 23.51], [5.36, 7.45, 23.97], [3.58, 11.37, 24.11], [1.79, 12.38, 2.46], [0.0, 8.43, 2.73], [0.01, 10.84, 3.44], [1.78, 6.91, 3.82], [1.78, 9.35, 4.3], [1.8, 11.83, 4.9], [0.01, 7.86, 5.28], [0.02, 10.32, 5.87], [-1.76, 6.33, 6.35], [1.78, 8.84, 6.81], [1.79, 11.28, 7.4], [0.01, 7.32, 7.77], [0.01, 9.78, 8.39], [-0.06, 12.23, 8.76], [1.76, 8.29, 9.29], [1.72, 10.8, 9.97], [0.14, 6.6, 10.13], [-1.77, 10.76, 9.91], [-0.08, 11.95, 11.36], [0.1, 6.53, 12.57], [1.72, 10.73, 12.78], [1.73, 8.18, 13.42], [-0.05, 12.11, 13.96], [-0.0, 9.64, 14.34], [0.0, 7.13, 14.95], [1.79, 11.09, 15.35], [1.77, 8.62, 15.91], [-0.0, 12.56, 16.44], [0.01, 10.07, 16.89], [0.0, 7.58, 17.43], [1.8, 11.53, 17.86], [1.78, 9.04, 18.42], [-1.78, 6.55, 18.9], [0.0, 10.5, 19.36], [0.0, 8.03, 19.94], [1.79, 11.97, 20.34], [1.78, 9.47, 20.93], [1.78, 7.01, 21.42], [0.0, 10.92, 21.79], [0.0, 8.48, 22.51], [1.79, 12.42, 22.79], [3.58, 5.93, 2.45], [1.79, 1.98, 2.72], [1.78, 4.39, 3.44], [3.58, 0.46, 3.83], [3.59, 2.91, 4.3], [3.57, 5.38, 4.88], [1.8, 1.42, 5.26], [1.78, 3.87, 5.87], [-0.0, -0.09, 6.3], [3.6, 2.37, 6.78], [3.59, 4.81, 7.32], [1.8, 0.87, 7.7], [1.83, 3.31, 8.34], [1.86, 5.76, 8.76], [3.59, 1.86, 9.24], [1.6, 0.45, 10.12], [2.16, 2.8, 11.35], [1.91, 5.38, 11.36], [3.56, 0.74, 11.32], [1.63, 0.36, 12.59], [3.59, 4.25, 12.82], [3.6, 1.75, 13.47], [1.84, 5.64, 13.95], [1.84, 3.16, 14.38], [1.81, 0.69, 15.01], [3.59, 4.63, 15.41], [3.6, 2.16, 15.94], [1.77, 6.1, 16.42], [1.79, 3.62, 16.89], [1.81, 1.14, 17.46], [3.57, 5.08, 17.89], [3.59, 2.6, 18.42], [0.0, 0.11, 18.91], [1.79, 4.05, 19.36], [1.8, 1.58, 19.95], [3.57, 5.53, 20.35], [3.58, 3.03, 20.93], [3.58, 0.57, 21.41], [1.79, 4.47, 21.79], [1.79, 2.04, 22.51], [3.58, 5.98, 22.79], [5.36, 12.37, 2.46], [3.57, 8.43, 2.72], [3.57, 10.83, 3.45], [5.37, 6.92, 3.82], [5.36, 9.35, 4.28], [5.35, 11.81, 4.91], [3.56, 7.87, 5.25], [3.56, 10.31, 5.9], [1.77, 6.34, 6.3], [5.35, 8.84, 6.72], [5.34, 11.25, 7.46], [3.54, 7.33, 7.7], [3.53, 9.82, 8.48], [3.54, 12.26, 8.91], [5.32, 8.3, 9.04], [5.57, 10.53, 10.02], [3.56, 6.89, 10.16], [2.92, 9.01, 11.38], [3.7, 11.31, 11.38], [5.26, 8.27, 11.37], [3.56, 6.83, 12.57], [5.57, 10.46, 12.72], [5.34, 8.18, 13.69], [3.56, 12.12, 13.84], [3.52, 9.66, 14.24], [3.54, 7.16, 15.02], [5.35, 11.05, 15.29], [5.36, 8.62, 16.01], [3.6, 12.54, 16.39], [3.56, 10.06, 16.85], [3.56, 7.58, 17.46], [5.35, 11.51, 17.85], [5.36, 9.04, 18.44], [1.78, 6.55, 18.91], [3.57, 10.49, 19.35], [3.57, 8.02, 19.95], [5.36, 11.96, 20.34], [5.36, 9.47, 20.94], [5.36, 7.02, 21.42], [3.57, 10.92, 21.79], [3.57, 8.48, 22.51], [5.36, 12.42, 22.79], [0.01, 9.13, 11.36]], "top_of_the_easiest_route_A": [[0.0, 8.95, 0.0], [1.79, 12.72, 0.0], [0.0, 11.37, 1.13], [1.79, 7.45, 1.27], [1.79, 9.88, 1.74], [1.79, 9.88, 23.51], [1.79, 7.45, 23.97], [0.0, 11.37, 24.11], [1.79, 2.5, 0.0], [3.58, 6.27, 0.0], [1.79, 4.93, 1.13], [3.58, 1.01, 1.27], [3.58, 3.43, 1.74], [3.58, 3.43, 23.51], [3.58, 1.01, 23.97], [1.79, 4.93, 24.11], [3.58, 8.95, 0.0], [5.36, 12.72, 0.0], [3.58, 11.37, 1.13], [5.36, 7.45, 1.27], [5.36, 9.88, 1.74], [5.36, 9.88, 23.51], [5.36, 7.45, 23.97], [3.58, 11.37, 24.11], [1.79, 12.4, 2.45], [0.0, 8.45, 2.72], [0.0, 10.87, 3.44], [1.79, 6.94, 3.82], [1.79, 9.4, 4.29], [1.8, 11.88, 4.87], [0.01, 7.93, 5.26], [0.01, 10.38, 5.87], [-1.76, 6.42, 6.29], [1.8, 8.9, 6.77], [1.82, 11.36, 7.32], [0.03, 7.42, 7.74], [0.04, 9.88, 8.4], [0.06, 12.31, 8.73], [1.83, 8.45, 9.23], [1.86, 10.89, 9.86], [-0.02, 6.91, 10.16], [0.06, 12.07, 11.26], [1.95, 7.55, 11.38], [-0.02, 6.65, 12.6], [3.22, 9.58, 11.61], [1.82, 8.04, 13.65], [0.05, 11.83, 13.85], [-0.01, 9.46, 14.48], [-0.0, 6.98, 15.05], [1.79, 10.91, 15.38], [1.79, 8.48, 16.02], [-0.01, 12.39, 16.42], [-0.01, 9.95, 16.94], [-0.01, 7.47, 17.49], [1.78, 11.42, 17.89], [1.78, 8.95, 18.47], [-1.8, 6.46, 18.93], [-0.01, 10.42, 19.39], [-0.01, 7.96, 19.98], [1.78, 11.91, 20.36], [1.78, 9.42, 20.96], [1.78, 6.97, 21.42], [-0.0, 10.88, 21.81], [-0.0, 8.46, 22.52], [1.78, 12.4, 22.79], [3.58, 5.95, 2.46], [1.79, 2.0, 2.71], [1.8, 4.42, 3.44], [3.59, 0.5, 3.81], [3.59, 2.95, 4.28], [3.58, 5.42, 4.9], [1.8, 1.48, 5.24], [1.8, 3.93, 5.87], [0.01, -0.03, 6.28], [3.6, 2.47, 6.76], [3.58, 4.9, 7.41], [1.81, 0.97, 7.68], [1.78, 3.46, 8.37], [1.76, 5.88, 8.85], [3.58, 1.98, 9.14], [3.66, 4.31, 10.03], [1.77, 0.52, 10.13], [1.73, 2.93, 10.85], [1.73, 5.24, 11.36], [3.57, 1.58, 11.44], [1.75, 0.32, 12.59], [3.4, 3.96, 12.74], [3.58, 1.59, 13.73], [1.73, 5.49, 13.92], [1.73, 3.02, 14.41], [1.77, 0.51, 15.04], [3.55, 4.47, 15.34], [3.54, 2.03, 16.07], [1.77, 5.96, 16.44], [1.76, 3.5, 16.92], [1.77, 1.01, 17.5], [3.56, 4.96, 17.88], [3.56, 2.5, 18.48], [-0.01, 0.01, 18.93], [1.77, 3.97, 19.39], [1.78, 1.51, 19.98], [3.57, 5.46, 20.36], [3.57, 2.97, 20.96], [3.57, 0.52, 21.43], [1.78, 4.44, 21.8], [1.79, 2.01, 22.52], [3.57, 5.96, 22.79], [5.37, 12.39, 2.45], [3.57, 8.45, 2.71], [3.58, 10.86, 3.44], [5.37, 6.95, 3.81], [5.37, 9.39, 4.27], [5.38, 11.87, 4.89], [3.57, 7.92, 5.24], [3.59, 10.38, 5.84], [1.79, 6.4, 6.32], [5.37, 8.91, 6.73], [5.37, 11.35, 7.39], [3.58, 7.4, 7.69], [3.58, 9.88, 8.31], [3.59, 12.36, 8.78], [5.37, 8.39, 9.1], [5.2, 10.74, 10.0], [3.67, 6.8, 10.04], [5.17, 8.14, 11.44], [3.52, 11.97, 11.35], [3.62, 6.48, 12.63], [5.34, 10.44, 12.7], [5.31, 7.96, 13.72], [3.53, 11.94, 13.88], [3.57, 9.51, 14.35], [3.55, 6.96, 15.06], [5.33, 10.93, 15.36], [5.34, 8.47, 16.04], [3.56, 12.41, 16.42], [3.56, 9.94, 16.91], [3.56, 7.46, 17.5], [5.34, 11.42, 17.89], [5.35, 8.95, 18.47], [1.78, 6.46, 18.93], [3.57, 10.42, 19.39], [3.57, 7.95, 19.98], [5.35, 11.91, 20.36], [5.36, 9.42, 20.96], [5.36, 6.97, 21.42], [3.57, 10.89, 21.8], [3.57, 8.46, 22.52], [5.36, 12.4, 22.79], [0.37, 9.52, 11.72]]}, "notes_on_the_results": {"doubts": ["For Zr as an interstitial, or on a site beside an interstitial Cu atom, at the boundary: in this narrow cell it can travel through its periodic image, by a closed row of displaced atoms or by leaving a part of itself behind, which is no lone defect's route. Such forms, and the hops whose proposed paths do so, were set aside. ", "For Zr as an interstitial, or on a site beside an interstitial Cu atom, at the boundary: its highest hop along [001] moves 4 atoms at once, by 8.5 Å in all, in a cell only 8.4 Å wide, so its barrier may depend on that width.", "For Zr as an interstitial, or on a site beside an interstitial Cu atom, at the boundary: its highest hop along [2-30] moves 4 atoms at once, by 9.2 Å in all, in a cell only 8.4 Å wide, so its barrier may depend on that width."]}, "run_times": ["search for forms and paths on the learned potential PET-MAD, 25 runs (107 to 151 atoms): 2 to 4,413 s each on 8 vCPUs (AMD EPYC, AMD EPYC 9755, Intel Xeon).", "search for forms and paths on the learned potential PET-MAD, 4 runs (149 to 151 atoms): 86 to 5,854 s each on 16 vCPUs (AMD EPYC, AMD EPYC 9755).", "force constants on the learned potential PET-MAD, from which DFT's optimiser starts, 22 runs (149 to 151 atoms): 42 to 247 s each on 8 vCPUs (AMD EPYC, AMD EPYC 9755, Intel Xeon).", "r²SCAN relaxations of forms, paths and saddles in the DFT code, 27 runs (149 to 151 atoms): 13 to 202 s each on one H100.", "r²SCAN single point, with a search for lower electronic states, in the DFT code, 20 runs (108 to 151 atoms): 33 to 58 s each on one H100.", "PBEsol stresses of the perfect crystal, for its lattice, in the DFT code (1 atoms): 4 s on 16 vCPUs (AMD EPYC).", "PBEsol single point, with a search for lower electronic states, in the DFT code, 8 runs (149 to 151 atoms): 24 to 26 s each on one H100.", "RPBE stresses of the perfect crystal, for its lattice, in the DFT code (1 atoms): 5 s on 16 vCPUs (AMD EPYC).", "RPBE single point, with a search for lower electronic states, in the DFT code, 8 runs (149 to 151 atoms): 26 to 31 s each on one H100.", "r²SCAN single point, with a search for lower electronic states, in the DFT code (150 atoms): 49 s on one H200.", "PBEsol single point, with a search for lower electronic states, in the DFT code (150 atoms): 27 s on one H200.", "RPBE single point, with a search for lower electronic states, in the DFT code (150 atoms): 25 s on one H200.", "r²SCAN relaxations of forms, paths and saddles in the DFT code, 5 runs (107 to 108 atoms): 172 to 325 s each on 8 vCPUs (AMD EPYC 9755, Intel Xeon 6975P-C).", "PBEsol single point, with a search for lower electronic states, in the DFT code, 4 runs (107 to 108 atoms): 311 to 636 s each on 8 vCPUs (AMD EPYC, AMD EPYC 9755).", "RPBE single point, with a search for lower electronic states, in the DFT code, 4 runs (107 to 108 atoms): 339 to 738 s each on 8 vCPUs (AMD EPYC, AMD EPYC 9755).", "r²SCAN single point, with a search for lower electronic states, in the DFT code, 5 runs (107 to 108 atoms): 371 to 861 s each on 16 vCPUs (AMD EPYC, AMD EPYC 9755, Intel Xeon 6975P-C)."]}